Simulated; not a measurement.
{"material": "amorphous Fe₈₀B₁₂Si₈", "nominal_atomic_percent": {"B": 12.0, "Fe": 80.0, "Si": 8.0}, "how_its_cells_were_made": "The learned potential PET-OMat-S 1.0 cooled 4 melts of about 100 atoms (starting temperature 2600 to 2900 K) at 70 to 80 K/ps, with its pressure corrected to DFT's, to 45% of their starting temperature, and then to 300 K in a few ps. VASP, in r²SCAN at one k-point, with collinear spin from a ferromagnetic start, then relaxed each glass's atoms and volume at 0 K. So fast a quench leaves more disorder than a real glass has, and the composition may really crystallise or unmix.", "cell": "Number 1 of 4. One cell's values scatter about the glass's.", "atoms_in_the_cell": {"B": 12, "Fe": 80, "Si": 8}, "structure": {"method": "A learned potential's quench, relaxed in r²SCAN by VASP.", "cubic_cell_side_angstrom": 10.376, "positions_angstrom": {"B": [[3.91, 2.68, 1.39], [7.08, 2.6, 2.0], [4.38, 3.36, 3.02], [6.27, 1.5, 4.77], [7.7, 9.19, 6.01], [8.73, 2.24, 1.91], [1.39, 0.93, 10.15], [4.52, 4.07, 7.67], [4.48, 6.82, 4.96], [8.85, 9.67, 0.48], [1.07, 4.65, 1.23], [9.84, 1.14, 4.85]], "Fe": [[3.75, 3.64, 9.78], [2.56, 10.26, 8.69], [3.07, 4.6, 1.78], [5.09, 6.52, 7.42], [8.79, 7.9, 9.62], [8.12, 0.84, 6.24], [0.19, 1.09, 6.99], [9.14, 5.6, 5.08], [5.61, 1.76, 0.24], [6.34, 3.01, 6.4], [9.23, 3.15, 5.39], [6.96, 9.96, 3.95], [9.58, 5.99, 1.1], [8.4, 2.75, 7.79], [7.91, 8.39, 1.97], [1.05, 4.58, 9.6], [5.01, 5.59, 0.02], [10.22, 2.37, 9.23], [6.35, 3.59, 3.95], [9.63, 9.42, 5.18], [4.36, 1.95, 8.02], [7.49, 0.56, 1.48], [4.09, 9.13, 7.13], [1.42, 8.49, 3.06], [5.69, 0.46, 6.46], [4.33, 4.89, 5.75], [4.37, 2.4, 5.06], [3.8, 7.35, 1.8], [6.88, 6.56, 9.02], [7.96, 7.78, 4.46], [9.45, 10.06, 2.9], [9.84, 1.08, 0.72], [1.29, 0.2, 1.79], [2.59, 6.35, 3.87], [5.5, 7.92, 3.41], [2.04, 2.22, 8.65], [0.21, 3.9, 7.36], [1.22, 2.5, 5.12], [2.79, 6.91, 6.33], [5.64, 3.86, 1.45], [2.51, 7.84, 8.47], [7.87, 2.68, 10.3], [7.94, 7.18, 6.87], [0.12, 6.59, 7.39], [8.04, 1.71, 3.77], [6.89, 9.28, 10.17], [1.42, 9.15, 6.77], [3.17, 8.59, 4.77], [6.46, 5.89, 5.17], [0.69, 4.46, 3.19], [4.67, 7.92, 9.61], [5.28, 9.6, 1.43], [2.36, 8.78, 0.46], [4.85, 5.53, 3.2], [6.68, 9.02, 7.88], [9.87, 6.97, 3.25], [8.64, 4.12, 3.03], [9.04, 5.06, 9.06], [5.82, 8.29, 5.72], [9.78, 3.65, 0.87], [1.18, 5.11, 5.56], [1.71, 2.65, 0.93], [3.4, 0.84, 0.58], [9.37, 9.01, 7.5], [0.38, 9.6, 9.54], [5.39, 1.49, 2.71], [1.45, 6.56, 1.7], [7.47, 5.08, 0.59], [4.6, 0.01, 4.47], [0.65, 7.01, 9.67], [2.73, 3.39, 6.75], [1.37, 0.13, 4.4], [2.87, 0.82, 6.26], [6.64, 1.33, 8.48], [2.71, 5.34, 8.07], [7.31, 6.07, 2.84], [0.1, 2.08, 3.02], [2.78, 1.87, 3.1], [8.65, 0.39, 8.99], [6.24, 3.99, 8.85]], "Si": [[7.83, 4.85, 6.99], [4.9, 10.25, 9.2], [10.31, 8.36, 1.24], [3.31, 9.8, 2.64], [2.81, 4.04, 4.2], [6.16, 7.29, 1.03], [0.77, 7.52, 5.16], [2.84, 6.27, 10.25]]}}, "density": {"method": "The volume that VASP's r²SCAN gave after the learned potential's quench.", "known_error": "Against 31 measured amorphous metals it was 3% high on average, and its root-mean-square error in a change was 9%.", "g_per_cm3": 7.17}}